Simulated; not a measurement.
{"formula": "Pt3Al2", "space_group": "P-3m1", "property": "optical response and colour of a metal", "method": {"name": "r²SCAN", "program": "dft", "known_error": "In our tests on 21 metals, its reflectance near 633 nm missed the measured one by 4 percentage points in the median, but by 19 to 28 in copper, TiN and AuAl₂, and in an earlier test by 38 in VN."}, "notes": ["The spectrum is that of independent particles, without local fields or spin–orbit coupling. The free electrons' damping isn't calculated, but taken as 0.1 eV. The transitions between bands are smeared by 0.1 eV, and their lifetimes, which would smooth peaks and dips, are left out.", "A reflectance is a flat surface's at normal incidence, and the colour is that of its mirror reflection in daylight. They and ε are means over polarisations. The film is free-standing and has that mean ε, and the sunlight is AM1.5G. The sphere is far smaller than the wavelength, and a value for a range is a mean over photon energy.", "The lowest plasmon is taken as the first energy at which ε₁ rises through zero with an ε₂ under 2, or under 5 if that zero is sharp. The strongest peak of energy loss can lie far higher. Over 8 eV ε₁ often grazes zero, so the plasmon can be many eV wide, and another zero could have counted. Its energy hasn't been tested against measurement."], "caution": "The crystal's structure or ground state is in some doubt; see the notes after the results.", "structure": {"cell": {"a": 4.155, "c": 5.182}, "sites": [["Pt", "1a", 0, 0, 0], ["Pt", "2d", "1/3", "2/3", 0.3316], ["Al", "2d", "1/3", "2/3", 0.8163]], "relaxed_in": "r²SCAN", "starting_structure": "a calculated one from the Alexandria database"}, "values": {"unscreened_plasma_energy_of_free_electrons_eV": 6.35, "least_unscreened_plasma_energy_over_polarisations_eV": 6.19, "polarisation_of_plasmon_and_onset": "none, as they are those of the mean ε", "lowest_plasmon_eV": 21.0, "interband_onset_eV": null, "reflectance_percent": {"450 nm": 54, "550 nm": 60, "633 nm": 62, "650 nm": 63}, "permittivity_at_633_nm": {"ε1": -8.2, "ε2": 18}, "interband_ε2": {"0.5 eV": 73, "0.75 eV": 36, "1 eV": 21, "1.25 eV": 19, "1.5 eV": 20, "2 eV": 17, "3 eV": 10, "5 eV": 5.9}, "plasmonic_quality_−ε1/ε2_at_633_nm": 0.46, "colour_CIELAB": {"L*": 82, "a*": -1, "b*": 6, "C*": 6}, "sunlight_absorbed_by_an_opaque_piece_percent": 32, "daylight_through_a_10_nm_film_percent": 27, "width_of_hyperbolic_range_eV": 0.0, "absorption_of_a_small_sphere_in_water_um2_per_um3": {"400 to 700 nm": 20, "700 to 1350 nm": 4.9}, "mean_interband_ε2_from_800_to_2500_nm": 30}, "ground_state": {"method": "r²SCAN", "program": "dft", "energy_above_hull_meV_per_atom": 70, "magnetic_order": "none"}, "notes_on_the_results": {"notes": ["The free electrons' plasma energy is 6.35 eV (6.4 across c and 6.2 along c). The mean ε₁ first rises through zero at 5.87 eV, but with an ε₂ of 4.8 that is too damped to count as a plasmon. With such a loss a zero counts only if its width is under a fifth of its energy, and this one's width is more than that energy. The lowest zero that is sharp, or has little loss, is the plasmon at 21.00 eV.", "The mean ε₂ of the transitions between bands is already over 1 at 0.3 eV, the lowest energy that is looked at, so no onset is given. A clear window, in which it stays under 1 just above the plasmon, is looked for only where the plasmon lies under 5 eV.", "The absorption of a small sphere of it in water has no strong, clear peak between 0.5 and 5 eV, but rises to 76 μm² per μm³ by 5 eV. The sphere's plasmon needs ε₁ near −3.5 and a small ε₂.", "From 5.80 eV to 5.89 eV, ε₁ is negative for one polarisation and positive for another. But to count as hyperbolic it has to be larger in size than ε₂ in both, and no such range is 0.05 eV wide. Within that stretch it comes nearest at 5.85 eV, where ε is −0.07 + 4.7i across c and 0.07 + 4.9i along c.", "The remaining notes are on the crystal's structure and ground state.", "Another structure of this formula, one built by analogy with a form of Pt₃In₂, in space group P6_3/mmc, lies 7 meV per atom below the crystal."]}, "run_times": {"this_property": ["r²SCAN single point with independent-particle optics (5 atoms, 972 k-points, 71 bands, k·p interpolation between the k-points): 51 s on 4 vCPUs (Intel Xeon)."]}}